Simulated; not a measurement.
{"formula": "Ba3Zn4Al4", "space_group": "I-43m", "property": "optical response and colour of a metal", "method": {"name": "r²SCAN", "program": "dft", "known_error": "In our tests on 21 metals, its reflectance near 633 nm missed the measured one by 4 percentage points in the median, but by 19 to 28 in copper, TiN and AuAl₂, and in an earlier test by 38 in VN."}, "notes": ["The spectrum is that of independent particles, without local fields or spin–orbit coupling. The free electrons' damping isn't calculated, but taken as 0.1 eV. The transitions between bands are smeared by 0.1 eV, and their lifetimes, which would smooth peaks and dips, are left out.", "A reflectance is a flat surface's at normal incidence, and the colour is that of its mirror reflection in daylight. They and ε are means over polarisations. The film is free-standing and has that mean ε, and the sunlight is AM1.5G. The sphere is far smaller than the wavelength, and a value for a range is a mean over photon energy. The dip is the lowest clear local minimum from 390 to 750 nm, and its place is only rough.", "The lowest plasmon is taken as the first energy at which ε₁ rises through zero with an ε₂ under 2, or under 5 if that zero is sharp. The strongest peak of energy loss can lie far higher. Over 8 eV ε₁ often grazes zero, so the plasmon can be many eV wide, and another zero could have counted. Its energy hasn't been tested against measurement."], "values": {"unscreened_plasma_energy_of_free_electrons_eV": 3.71, "lowest_plasmon_eV": 10.62, "interband_onset_eV": null, "reflectance_percent": {"450 nm": 56, "550 nm": 56, "633 nm": 52, "650 nm": 51}, "permittivity_at_633_nm": {"ε1": 0.3, "ε2": 18}, "dip_in_reflectance": {"wavelength_nm": 660, "reflectance_percent": 51}, "interband_ε2": {"0.5 eV": 35, "0.75 eV": 56, "1 eV": 44, "1.25 eV": 25, "1.5 eV": 21, "2 eV": 18, "3 eV": 13, "5 eV": 3.4}, "colour_CIELAB": {"L*": 79, "a*": -2, "b*": -1, "C*": 2}, "sunlight_absorbed_by_an_opaque_piece_percent": 40, "daylight_through_a_10_nm_film_percent": 24, "absorption_of_a_small_sphere_in_water_um2_per_um3": {"400 to 700 nm": 16, "700 to 1350 nm": 6.0}, "mean_interband_ε2_from_800_to_2500_nm": 38}, "structure": {"cell": {"a": 8.216}, "sites": [["Ba", "6b", 0, 0.5, 0.5], ["Zn", "8c", 0.182, 0.182, 0.182], ["Al", "8c", 0.3648, 0.3648, 0.3648]], "relaxed_in": "r²SCAN", "starting_structure": "a calculated one from the Alexandria database"}, "ground_state": {"method": "r²SCAN", "program": "dft", "energy_above_hull_meV_per_atom": 52, "magnetic_order": "none"}, "notes_on_the_results": {"notes": ["The mean ε₁ first rises through zero at 0.49 eV, but with an ε₂ of 45 that is too damped to count as a plasmon. The lowest zero that is sharp, or has little loss, is the plasmon at 10.62 eV.", "Up to 8 eV, the mean ε₂ of the transitions between bands has a local peak of 56 at 0.8 eV. It is already over 1 at 0.3 eV, the lowest energy that is looked at, so no onset is given. A clear window, in which it stays under 1 just above the plasmon, is looked for only where the plasmon lies under 5 eV.", "The absorption of a small sphere of it in water has no strong, clear peak between 0.5 and 5 eV, but rises to 153 μm² per μm³ by 5 eV. The sphere's plasmon needs ε₁ near −3.5 and a small ε₂."]}, "run_times": {"this_property": ["r²SCAN single point with independent-particle optics (11 atoms, 6×6×6 k-mesh, 139 bands, k·p interpolation between the k-points): 53 s on 4 vCPUs (AMD EPYC)."]}}